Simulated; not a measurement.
{"formula": "La3CuGa3Ge2", "space_group": "P-62m", "property": "orbital make-up of the electronic states", "method": {"name": "r²SCAN, with Löwdin's projections of the states", "program": "our DFT code", "known_error": "In our tests on 61 crystals, our DFT code and VASP agreed within 0.05 eV on a centre and 1 point on a share nine times in ten, but another choice of orbitals often changes a share by 10 to 60% of itself, and typically moves a centre by 0.1 eV, or by 0.3 for an early metal's d and 0.7 for a metal's p."}, "notes": ["Our DFT code projects the states on free atoms' orbitals, made orthogonal by Löwdin's method, and our own script averages over energy, so counts and shares are approximate.", "A shell's centre is the mean energy of the middle 80% of its filled states, over all its element's atoms, and its marks are the means around their 10% and 90% points. Its count includes its share of the bonds, so a formally empty shell has one too.", "Energies are from the Fermi level, and states are counted down to −12 eV, or −17 for La 5d, Ga 4s, Ga 4p, Ge 4s and Ge 4p. A shell may have gaps between its marks, so its centre is a mean and needn't be a level. Weight in a distant band can pull a mark far out, and the centre too.", "Densities of states are of both spins, and are converged to about 5%, except beside narrow peaks and in dips. Those at the Fermi level are averaged over about 0.1 eV, so beside a steep edge they take in its tail.", "The rest of the states lies in shells that aren't named, such as most elements' outer s, or in no orbital, as between the atoms. Most metals' empty p shells aren't projected on, so their neighbours' counts and shares take in part of that weight.", "The d shell of La is wide enough to take in part of the neighbours' states, so its weight in the filled states and at the Fermi level can be too high.", "The f shell of La is empty in the free atom, so its count is mixed in from other states, and its weight in the filled states and at the Fermi level depends much on the projection."], "structure": {"cell": {"a": 7.361, "c": 4.33}, "sites": [["La", "3f", 0.399, 0, 0], ["Cu", "1a", 0, 0, 0], ["Ga", "3g", 0.7775, 0, 0.5], ["Ge", "2d", "1/3", "2/3", 0.5]], "relaxed_in": "r²SCAN", "starting_structure": "a calculated one from the Alexandria database"}, "values": {"filled_shells": {"La 5d": {"electrons_per_atom": 2.2, "centre_eV": -2.36, "lower_mark_eV": -7.2, "upper_mark_eV": -0.3}, "La 4f": {"electrons_per_atom": 0.2, "centre_eV": -1.68, "lower_mark_eV": -4.9, "upper_mark_eV": -0.2}, "Cu 3d": {"electrons_per_atom": 9.6, "centre_eV": -3.37, "lower_mark_eV": -3.8, "upper_mark_eV": -2.7}, "Ga 4s": {"electrons_per_atom": 1.2, "centre_eV": -6.06, "lower_mark_eV": -8.8, "upper_mark_eV": -1.9}, "Ga 4p": {"electrons_per_atom": 2.0, "centre_eV": -2.78, "lower_mark_eV": -7.4, "upper_mark_eV": -0.7}, "Ge 4s": {"electrons_per_atom": 1.3, "centre_eV": -8.16, "lower_mark_eV": -9.1, "upper_mark_eV": -4.8}, "Ge 4p": {"electrons_per_atom": 2.7, "centre_eV": -2.08, "lower_mark_eV": -4.9, "upper_mark_eV": -0.8}}, "states_at_the_fermi_level_per_eV_per_atom": 0.47, "mean_states_per_eV_per_atom_in_ranges_from_the_fermi_level": {"−1.5 to 0 eV": 0.55, "−0.3 to 0 eV": 0.55, "0 to 0.3 eV": 0.36, "0 to 1.5 eV": 0.53}, "shares_at_the_fermi_level_percent": {"La 5d": 46, "Ga 4p": 18, "Ge 4p": 17, "La 4f": 5, "Ga 4s": 5, "Cu 3d": 5, "Ge 4s": 1, "the rest": 4}, "states_at_the_fermi_level_per_eV_per_atom_of_its_element": {"La 5d": 0.66, "La 4f": 0.077, "Cu 3d": 0.19, "Ga 4s": 0.065, "Ga 4p": 0.25, "Ge 4s": 0.016, "Ge 4p": 0.36}}, "ground_state": {"method": "r²SCAN", "program": "our DFT code", "energy_above_hull_meV_per_atom": 136, "magnetic_order": "none"}, "notes_on_the_results": {"notes": ["Within 1.5 eV of the Fermi level the density of states, per eV and atom and averaged over about 0.1 eV, is highest (1.02) at +1.05 eV. It stays above half of that from +0.78 to +1.33 eV. Within 1.5 eV of the Fermi level it is lowest (0.23) at +0.30 eV."]}, "run_times": {"this_property": ["Our DFT code, r²SCAN single point with density of states (9 atoms, 288 k-points, 1,815-point k-mesh for the density of states): 66 s on 16 vCPUs (Intel Xeon)."]}}